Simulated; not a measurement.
{"material": "amorphous Si₀.₉Al₀.₁O₁.₉₅ on SiGe₃", "family": "amorphous insulators on silicon, germanium and other cubic channels", "design": {"channel": "SiGe3", "host": "Si", "guest": "Al", "share": 0.1, "nitrogen": 0}, "what": "band alignment of amorphous Si₀.₉Al₀.₁O₁.₉₅ and SiGe₃(001), as the mean of 10 stacks", "method": "A stack is periodic, with two abrupt interfaces on SiGe₃(001), and has no native oxide, interlayer, hydrogen or fixed charge. The insulator has just enough extra anions to take the electrons of the faces' cut bonds. The channel is an unstrained, ordered cell of eight atoms, and not a random alloy. The insulator was melted and quenched between the faces by the learned potential PET-MAD, with every mass set to 25 u, under restraints that keep the channel whole, its back bonds free of anions, the anions apart and the film unpolarised. Then r²SCAN relaxed it for up to about eight steps at one k-point, with the channel's inner planes held, and lined up the two sides by the potentials at their atoms. The insulator's edges are medians over 6 cells of the glass alone, which PET-MAD quenched and r²SCAN relaxed. They are from PBE0 with 1/ε∞ of exact exchange, in one snapshot of PET-MAD's zero-point and 300 K vibrations. The channel's edges are HSE06's at r²SCAN's lattice, with the valence edge raised as spin–orbit coupling raises r²SCAN's. The code is our DFT code, but for the channel's lattice and spin–orbit shift and the glass's ε∞, which are VASP's. The optical permittivity is from r²SCAN in VASP.", "check_against_measurements": {"summary": "This method failed its check, against internal photoemission from one group on 12 channels and photoemission from seven groups on silicon. Between channels, a change in the insulator's conduction edge over the channel's valence edge was 0.68 eV off (root mean square), where 0.5 was allowed and predicting no change gives 0.70. A change of insulator was 0.69 eV off for electrons, against 0.64, and 0.87 for holes, against 0.92. Without silica, both were about twice as far off as predicting no change. Against internal photoemission, the conduction edges of insulators other than silica lay 0.5 eV too low on silicon, on average, and 0.5 eV too high on germanium. Barriers for holes were 0.7 eV too high on average, and Al₂O₃'s and HfO₂'s on silicon 0.9 to 2.3 eV too high. Nine of the alloy channels weren't compared, SiGe among them. The channel's gap, which the barrier for electrons subtracts, is unchecked, as are the density, the permittivity and the bonds.", "properties": {}}, "caveats": ["The potential feels no long-range field, and it sets where the ions near the interface end up, and so the interface's dipole. Melting eight pairs again in r²SCAN moved their mean barriers by up to 0.7 eV, and the standard errors leave that out.", "A stack has a gap if r²SCAN gives it over 0.3 eV at its one k-point. The others are averaged in, and the mean is unsound if they are the majority.", "By our own rule, a cell is partly crystallised if its cations' strongest Bragg peak is over half a perfect crystal's. Glassy ones have 0.15 to 0.4 of it, and some lie between.", "The hybrid's gaps of these glasses can miss those of real films by about 2 eV either way. Silica's is 9.9 eV against a measured 8.9 (Afanas'ev and Stesmans, 2000)."], "percent_of_stacks_with_a_gap": 60.0, "channel_gap_ev": 0.817, "values": {"electron_barrier_ev": 4.417, "hole_barrier_ev": 4.084, "insulator_gap_ev": 9.318, "density_g_cm3": 2.259, "optical_permittivity": 2.162}, "standard_errors_of_sampling": {"electron_barrier_ev": 0.169, "hole_barrier_ev": 0.175, "insulator_gap_ev": 0.157, "density_g_cm3": 0.031, "optical_permittivity": 0.019}, "standard_deviation_between_stacks_ev": 0.481, "with_the_glass_edges_from": {"r2scan": {"electron_barrier_ev": 3.191, "hole_barrier_ev": 1.443}, "hse06": {"electron_barrier_ev": 3.429, "hole_barrier_ev": 2.324}, "dielectric_dependent_pbe0_at_rest": {"electron_barrier_ev": 4.502, "hole_barrier_ev": 4.282}}, "partly_crystallised_but_counted_with_the_rest": {"stacks": "0 of 10", "cells_of_the_glass": "0 of 6"}, "definitions": "The barrier for holes is the channel's valence edge less the insulator's, and that for electrons is the insulator's conduction edge less the channel's. By our own rule, the glass's valence edge passes over one filled level for every 20 anions, which in oxides usually puts it 0.2 to 0.7 eV under the highest, and with nitrogen can put it further. Its conduction edge passes over up to as many empty levels that are spread over fewer than ten atoms.", "run_times": ["r²SCAN and HSE06 on the channel's crystal in our DFT code (8 atoms): 227 s on 16 vCPUs (AMD EPYC).", "melt, quench and vibrations of the glass with PET-MAD, 6 runs (118 atoms): 2,426 to 2,746 s each on 4 vCPUs (AMD EPYC).", "r²SCAN relaxation of the glass in our DFT code, 6 runs (118 atoms): 82 to 181 s each on 16 vCPUs (AMD EPYC, Intel Xeon).", "levels of the glass in our DFT code, once with HSE06 and twice with dielectric-dependent PBE0, 6 runs (118 atoms): 219 to 574 s each on 16 vCPUs (AMD EPYC, Intel Xeon).", "melt and quench of the insulator on the channel with PET-MAD, 10 runs (234 atoms): 566 to 1,296 s each on 16 vCPUs (AMD EPYC, Intel Xeon).", "r²SCAN relaxation of the stack in our DFT code, 10 runs (234 atoms): 288 to 669 s each on 16 vCPUs (AMD EPYC, Intel Xeon)."]}